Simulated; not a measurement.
{"formula": "CaAg4Au", "space_group": "F-43m", "property": "electric field gradients and quadrupole couplings", "method": {"name": "r²SCAN", "program": "dft", "known_error": "In our tests on 74 crystals, 83 quadrupole couplings of various elements lay typically 10% from the measured ones, and within 25% four times in five, though small ones can be far off."}, "notes": ["The gradients are for atoms at rest. Vzz is the tensor's principal value of largest size.", "Spin–orbit coupling is left out, which can move the gradients at and beside Au. In our tests it moved some heavy elements' by next to nothing, and Bi's in Bi₂Se₃ by over half."], "structure": {"cell": {"a": 7.787}, "sites": [["Ca", "4a", 0, 0, 0], ["Ag", "16e", 0.6247, 0.6247, 0.6247], ["Au", "4c", 0.25, 0.25, 0.25]], "relaxed_in": "r²SCAN", "starting_structure": "a calculated one from the Alexandria database"}, "values": {"sites": {"Ca": {"Vzz_1e21_V_per_m2": 0.0}, "Ag": {"Vzz_1e21_V_per_m2": -10.8, "asymmetry": 0.0, "Vzz_axis": "along ⟨111⟩"}, "Au": {"Vzz_1e21_V_per_m2": 0.0}}}, "ground_state": {"method": "r²SCAN", "program": "dft", "energy_above_hull_meV_per_atom": 73, "magnetic_order": "none"}, "notes_on_the_results": {"notes": ["Among the atoms of Ag, Vzz lies along 4 different directions.", "By Löwdin's projections, Ag's d orbitals hold 9.85 electrons, and dxy + dx²−y² − (dxz + dyz)/2 − dz² is +0.01, with z along the axis of Vzz. These counts move charge from anions to cations, so they compare only between sites with like neighbours, and to about 0.03 electron. A positive imbalance makes Vzz more positive, but uneven p orbitals, which aren't counted, often outweigh it."]}, "run_times": {"this_property": ["r²SCAN single point with electric field gradients, 2 runs (6 atoms): 15 s (12×12×12 k-mesh) and 30 s (15×15×15 k-mesh) on 4 vCPUs (AMD EPYC).", "r²SCAN single point (6 atoms, 9×9×9 k-mesh): 13 s on 4 vCPUs (AMD EPYC).", "Together these used 3.9 vCPU-minutes."]}}